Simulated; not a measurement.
{"formula": "Zr3TiSb2", "space_group": "Immm", "property": "phonon-limited electrical resistivity", "method": {"name": "An attempt at harmonic phonons and their coupling to the electrons by linear response in r²SCAN, without spin–orbit coupling, and then at the Boltzmann equation, whose result our own script scales to the converged plasma energy", "program": "dft", "known_error": "In our tests it gave 0.35 to 1.6 times the measured resistivities of 37 compounds, and typically 0.85 times."}, "notes": ["Zr and Ti are ordered here on sites with like surroundings, over which a real sample may mix them at random. The resistivity is the ordered model's. Scattering by disorder is left out, and can far outweigh the phonons', so the disordered alloy's may be many times higher."], "caution": "Some of these results are doubtful; see the notes after them.", "structure": {"cell": {"a": 3.953, "b": 4.213, "c": 15.644}, "sites": [["Zr", "2a", 0, 0, 0], ["Zr", "4j", 0.5, 0, 0.176], ["Ti", "2c", 0.5, 0.5, 0], ["Sb", "4j", 0.5, 0, 0.3645]], "relaxed_in": "r²SCAN", "starting_structure": "a calculated one from the Alexandria database"}, "values": {"resistivity_300K_microohm_cm": null}, "ground_state": {"method": "r²SCAN", "program": "dft", "energy_above_hull_meV_per_atom": 0, "magnetic_order": "antiferromagnetic"}, "notes_on_the_results": {"notes": ["No value is given. The ground state has moments, which a run in PBEsol didn't keep, and this calculation is of the crystal without them.", "The run's numbers follow all the same. They may be far off.", "The DFT code relaxed the crystal again in r²SCAN, where its volume is 0.4% smaller. Linear response gave its harmonic phonons and their coupling to the electrons, on a mesh that stands for a supercell 12 Å wide. The electrons' smearing of 0.4 eV, with which the phonons were calculated, can hide a weak charge-density wave. For the sums over the Fermi surface, the phonons and their coupling were interpolated onto a much denser mesh.", "By the Boltzmann equation, phonons give a perfect crystal 31.4 μΩ cm at 300 K, as the inverse of its mean conductivity. It is 24.0 along a, 26.7 along b and 61.0 along c.", "Carriers, in r²SCAN: a plasma energy of 3.36 eV, 0.51 states per eV per atom at the Fermi level, and a root mean square speed of 0.43 × 10⁶ m/s. The plasma energy is a root mean square over directions. It is 3.90 along a, 3.67 along b and 2.28 along c.", "Scattering: λ = 0.29, and λ_tr = 0.31 with each collision counted by how much it turns the current. Half of λ_tr comes from phonons under 18.5 meV. The lifetime, by Drude's formula, is 13.8 fs.", "In μΩ cm, the resistivity is 1207 λ_tr over the square of the plasma energy in eV, times 0.95 for how fully 300 K excites the phonons, and times 0.99 for the rest: the current favours the states that scatter least, and the bands change within kT of the Fermi level. With only the temperature and the phonons' excitation changed, as in Ziman's formula, it rises by 0.365% per K at 300 K, and falls to 4.77 μΩ cm at 77 K, where that formula errs high. Half of the resistivity at 77 K comes from phonons under 13.3 meV.", "The mean free path, weighted by the current, is 6.79 nm. A square wire 8 nm wide along a, the best of three directions at right angles, would have 43.4 μΩ cm, if its walls scatter every electron diffusely. Wires in other directions may differ: in our two tests on cubic metals, they gave up to 7% more in NiAl, and about twice as much in ReO₃.", "By Drude's formula, the resistivity is scaled from the plasma energy on the Fermi surface's mesh to the converged one. The mean free path isn't scaled, and its change with the mesh isn't given. With an eighth of the points on the mesh for the Fermi surface, the resistivity comes out within 1%, and the wire's differs by 1%. The full mesh's density of states is within 3% of the converged one. The phonons' own mesh wasn't refined. The phonons were calculated directly at none of the wavevectors that would double the primitive cell, so an instability there could be missed.", "The remaining notes are on the crystal's structure and ground state.", "Only some starts reach its moments, and DFT often gives such a metal moments that the real one lacks, so this one's may not be real."]}, "run_times": {"this_property": ["r²SCAN single point, 2 runs (6 atoms): 7 s (64 k-points) and 23 s (720 k-points) on 4 vCPUs (Intel Xeon).", "r²SCAN relaxation (6 atoms, 320 k-points, 6 steps): 29 s on 4 vCPUs (Intel Xeon).", "r²SCAN DFPT electron–phonon coupling with its ground state, Boltzmann resistivity and Eliashberg equations (6 atoms, 243 k-points, 9-point q-mesh, 4,608-point fine k- and q-mesh): 23 min on 60 vCPUs (Intel Xeon).", "Together these used 23 vCPU-hours."]}}